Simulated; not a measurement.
{"formula": "Mo3Se2S4", "space_group": "P-6m2", "property": "effective masses", "method": {"name": "r²SCAN+rVV10 without spin–orbit coupling or phonons, as the bare bands' conductivity masses, averaged over each edge's carriers at 300 K", "program": "The DFT code and BoltzTraP2 26.3.1", "known_error": "In our tests against HSE06 with spin–orbit coupling, r²SCAN's mean masses were 8% off for the electrons of 12 semiconductors and 13% off for the holes of nine, which were mostly too light."}, "notes": ["A carrier's mass is the harmonic mean over directions.", "The distance to the next band is the least at one k-point, among the states within 0.1 eV of the edge.", "Values are capped at 50 mₑ. A heavier mass is only rough, and the interpolation's noise can make it far too light."], "caution": "Some of these results are doubtful; see the notes after them.", "structure": {"cell": {"a": 3.214, "c": 19.584}, "sites": [["Mo", "1a", 0, 0, 0], ["Mo", "2h", "1/3", "2/3", 0.3269], ["Se", "2h", "1/3", "2/3", 0.0863], ["S", "2g", 0, 0, 0.2481], ["S", "2g", 0, 0, 0.4057]], "relaxed_in": "r²SCAN+rVV10", "starting_structure": "a calculated one from the Alexandria database"}, "values": {"electron_mass_mₑ": 0.66, "electron_masses_by_direction_mₑ": {"in the ab plane": 0.44, "along c": "over 50"}, "electron_density_of_states_mass_mₑ": 2.3, "effective_density_of_conduction_states_at_300_K_per_cm3": 8.9e+19, "conduction_bottom_at": "K", "distance_to_the_next_conduction_band_eV": 0.0, "hole_mass_mₑ": 1.1, "hole_masses_by_direction_mₑ": {"in the ab plane": 0.9, "along c": 1.6}, "hole_density_of_states_mass_mₑ": 1.0, "effective_density_of_valence_states_at_300_K_per_cm3": 2.6e+19, "valence_top_at": "A", "distance_to_the_next_valence_band_eV": 0.1}, "ground_state": {"method": "r²SCAN+rVV10", "program": "dft", "energy_above_hull_meV_per_atom": 20, "magnetic_order": "none"}, "notes_on_the_results": {"notes": ["Electrons, whose edge lies at K: 0.44 mₑ in the ab plane and over 7200 along c, with a harmonic mean of 0.66. Their density-of-states mass, with all bands and valleys, is 2.33 mₑ. Two bands meet at the edge, to within 5 meV.", "HSE06 puts the conduction bottom at H, so the electrons' masses may differ from these.", "HSE06 puts the valence top at H, so the holes' masses may differ from these.", "With spin–orbit coupling the valence top is at K, so the holes' masses may differ from these.", "The remaining notes are on the crystal's structure and ground state.", "At its size, the gap in r²SCAN+rVV10 is typically 20 to 40% too narrow, by our tests, and can be under half the real one."]}, "run_times": {"this_property": ["r²SCAN+rVV10 single point with band energies, 4 runs (9 atoms, 200 k-points): from 9 s (bands at 5 k-points) to 14 s (bands at 42 k-points) on 4 vCPUs (AMD EPYC), summing to 44 s.", "r²SCAN+rVV10 single point with band energies, 3 runs (9 atoms, 200 k-points): from 9 s (bands at 94 k-points) to 16 s (bands at 320 k-points) on 16 vCPUs (AMD EPYC), summing to 40 s.", "BoltzTraP2, band interpolation and Boltzmann transport (9 atoms, 4 bands, 143 irreducible k-points): 30 s on 4 vCPUs (Intel Xeon).", "Together these used 16 vCPU-minutes."]}}